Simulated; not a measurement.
{"formula": "Ca2CuGe", "space_group": "P2_1/m", "property": "plasma frequency and Fermi velocity", "method": {"name": "r²SCAN", "program": "The DFT code and BoltzTraP2 26.3.1", "known_error": "In our tests on 28 metals, its plasma frequencies missed the measured ones by 13% in the median and were mostly too high, most of all in the magnets Fe and FeSn, at 1.7 and 2.6 times the measured."}, "notes": ["BoltzTraP2 interpolated the bands from 300 irreducible k-points. The sums over the Fermi surface are at 300 K, without spin–orbit coupling. The plasma frequency is Drude's, unscreened. All electrons are taken to have one mean free path λ, which isn't calculated. Correlations that make electrons heavier are left out.", "These are the figures of the magnetic order that is given, and can change much with that order."], "caution": "The crystal's structure or ground state is in some doubt; see the notes after the results.", "structure": {"cell": {"a": 5.806, "b": 4.32, "c": 8.262, "beta": 109.58}, "sites": [["Ca", "2e", 0.2101, 0.25, 0.4233], ["Ca", "2e", 0.7139, 0.25, 0.9349], ["Cu", "2e", 0.1809, 0.25, 0.7731], ["Ge", "2e", 0.6541, 0.25, 0.2856]], "relaxed_in": "r²SCAN", "starting_structure": "a calculated one from the Alexandria database"}, "values": {"plasma_frequency_eV": 2.44, "rms_fermi_velocity_1e5_m_per_s": 3.4, "resistivity_times_mean_free_path_1e-16_ohm_m2": 30.9, "lowest_plasma_frequency_eV": 1.55, "highest_plasma_frequency_eV": 3.22, "resistivity_times_mean_free_path_along_best_axis_1e-16_ohm_m2": 19.2, "resistivity_times_mean_free_path_along_worst_axis_1e-16_ohm_m2": 61.9, "spin_polarisation_of_current_percent": -14}, "ground_state": {"method": "r²SCAN", "program": "dft", "energy_above_hull_meV_per_atom": 93, "magnetic_order": "ferromagnetic", "kind_of_order_is_decided_in_this_method": false}, "notes_on_the_results": {"notes": ["The plasma frequency is 3.22 eV along b, 2.25 at 10° from a and 1.55 at 10° from the normal to the ab plane, with a root mean square of 2.44.", "The resistivity times λ is 19.2 × 10⁻¹⁶ Ω m² along b, 34.7 at 15° from a and 61.9 at 15° from the normal to the ab plane, with a harmonic mean of 30.9.", "The mean plasma frequency is 1.60 eV for the majority spin and 1.84 eV for the minority spin, which add in squares. In these sums the two spins have 0.26 and 0.22 states per eV and atom, with root-mean-square velocities of 3.01 and 3.82 × 10⁵ m/s. With one relaxation time, the current's spin polarisation is 14%, in favour of the minority spin.", "The remaining notes are on the crystal's structure and ground state.", "DFT often gives a metal weak moments that the real one lacks, so this one's may not be real."]}, "run_times": {"this_property": ["r²SCAN single point with band energies, 3 runs (8 atoms, 480 k-points, spin-polarised): from 40 s (bands at 320 k-points) to 66 s (bands at 300 k-points) on 16 vCPUs (Intel Xeon), summing to 2.8 min.", "BoltzTraP2, band interpolation and Boltzmann transport, 2 runs (8 atoms, 10 bands): 5 s (300 irreducible k-points) and 6 s (112 irreducible k-points) on 4 vCPUs (Intel Xeon).", "Together these used 46 vCPU-minutes."]}}